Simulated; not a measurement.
{"formula": "Ba2BiCoO6", "space_group": "I4/mmm", "property": "core-level binding energy in X-ray photoemission", "of": {"line": "Ba 3d5/2"}, "method": {"name": "HSE06 without the valence electrons' spin–orbit coupling, with a core electron taken out of one atom in a supercell of 60 atoms, and the valence electrons relaxed (ΔSCF)", "program": "dft", "known_error": "In our tests without moments, this calculation in HSE06 put 15 measured lines of elements past Ti too low by 0.4 to 2.8 eV, and in our runs it put the 3d lines of Ba and Cs about 5 eV below estimates that add r²SCAN's shift to the metal's measured line, so only differences between one element's crystals should be set against measurements."}, "notes": ["The spins were started in the crystal's antiferromagnetic order, but without its U.", "Counted from the valence band's top, an energy tells as much of that top as of the atom's charge, and a spectrum that is counted from the Fermi level would lie higher.", "The energies are the calculation's own, with no measured line to set their scale. In the supercell, the DFT code's search for a lower state of the electrons was off. Satellites, vibrations and surfaces are left out.", "The remaining notes are on the crystal's structure and ground state.", "In our tests on oxides, the gap in r²SCAN with a U missed measured ones by 0.5 eV on average, and was about as often too wide as too narrow.", "r²SCAN+U can choose the wrong magnetic order, or give one to a crystal that really has none."], "caution": "The crystal's structure or ground state is in some doubt; see the notes after the results.", "values": {"binding_energy_from_the_valence_band_top_eV": 773.44, "counted_from": "the valence band's top"}, "structure": {"cell": {"a": 5.92, "c": 8.066}, "sites": [["Ba", "4d", 0, 0.5, 0.25], ["Bi", "2a", 0, 0, 0], ["Co", "2b", 0, 0, 0.5], ["O", "4e", 0, 0, 0.2686], ["O", "8h", 0.249, 0.249, 0]], "relaxed_in": "r²SCAN+U (U = 2.3 eV on Co)", "starting_structure": "a calculated one from the Alexandria database"}, "ground_state": {"method": "r²SCAN+U", "program": "dft", "energy_above_hull_meV_per_atom": 15, "magnetic_order": "antiferromagnetic", "kind_of_order_is_decided_in_this_method": false}, "notes_on_the_results": {"notes": ["The same calculation in plain r²SCAN gives 777.33 eV. Part of that difference is the core's own, and alike in all of the element's crystals.", "The hole leaves the supercell charged. The DFT code adds 0.20 eV for its periodic images, with the electrons' permittivity of 9.5 to 10.5 that it gives in PBEsol+U.", "The remaining notes are on the crystal's structure and ground state.", "The crystal's relaxation began in space group I4/m with 10 atoms in the primitive cell, and ended within 0.03 Å of the higher symmetry of space group I4/mmm.", "In its magnetic order, a distortion strains the crystal by up to 0.2%, which is averaged out in the structure that is given."]}, "run_times": {"this_property": ["HSE06 single point (20 atoms, 30 k-points, spin-polarised): 13 min on 16 vCPUs (Intel Xeon).", "PBEsol+U DFPT permittivity and Born charges with their ground state (20 atoms, 108 k-points, further k-points of its own for the field's response, spin-polarised): 6.0 min on 16 vCPUs (Intel Xeon).", "pydefect, image-charge correction: 2 s on 4 vCPUs (AMD EPYC).", "HSE06 ΔSCF core-level binding energy from a ground state and a core-hole run (60 atoms, 10 k-points, spin-polarised): 65 min on 32 vCPUs (Intel Xeon).", "r²SCAN+U single point (20 atoms, 30 k-points, spin-polarised): 28 s on 4 vCPUs (Intel Xeon).", "r²SCAN single point (20 atoms, 30 k-points, spin-polarised): 2.2 min on 4 vCPUs (Intel Xeon).", "r²SCAN ΔSCF core-level binding energy from a ground state and a core-hole run (60 atoms, 10 k-points, spin-polarised): 3.6 min on 16 vCPUs (Intel Xeon).", "Together these used 41 vCPU-hours."]}}